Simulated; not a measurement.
{"formula": "WO(P2O7)", "space_group": "C2/m", "property": "one free layer's structure and bands, and the energy to peel it off the crystal", "method": {"name": "r²SCAN+rVV10, with HSE06 for the gap that is marked so", "program": "dft", "known_error": "In our tests its exfoliation energies lay within the wide scatter of measurements for three crystals and 35% under the one measurement for a fourth, the gaps of 11 monolayers were on average a fifth narrower than tunnelling spectra give on a substrate (which itself narrows them), and the ionisation energies of three dichalcogenides were within 0.15 eV of the usual values on a substrate, so that with the narrow gaps their affinities came out 0.4 to 0.6 eV too large, while wide-gap BN's ionisation energy was 1.5 eV too small. Those tests were all without HSE06."}, "notes": ["The layer's other figures leave out spin–orbit coupling.", "The shortest contact between the crystal's layers is O–O.", "The layer was relaxed with about 14 Å of vacuum between its images, keeping its symmetry, and wasn't tested for distortions or unstable vibrations. Its cell is converged to about 0.3% by its stress, with any steps made between relaxations in fixed cells.", "The space group and the ground state are the bulk crystal's, as are the sizes of the errors in the later notes, though their warnings about the method hold for the layer too.", "The remaining notes are on the crystal's structure and ground state.", "The gap in r²SCAN+rVV10 is typically 20 to 30% too narrow, by our tests."], "caution": "Some of these results are doubtful; see the notes after them.", "values": {"exfoliation_energy_meV_per_Å2": 17.7, "exfoliation_energy_meV_per_atom": 29, "layer_band_gap_eV": 2.6, "layer_gap_is_direct": true, "layer_valence_top_at": "Γ", "layer_conduction_bottom_at": "Γ", "layer_band_gap_hse06_eV": 3.69, "layer_band_gap_with_spin_orbit_eV": 2.59, "layer_ionisation_energy_eV": 8.5, "layer_electron_affinity_eV": 5.9, "layer_magnetic_order": "none", "layer_thickness_between_outermost_nuclei_Å": 7.91, "layer_strain_when_freed_percent": {"least": -0.2, "greatest": -0.1}, "layer_spacing_in_the_crystal_Å": 7.51, "shortest_contact_between_layers_Å": 2.92}, "structure": {"free_layer": {"layer_group_in_its_standard_setting": "p2_1/m11", "cell": {"a": 5.143, "b": 6.889, "gamma": 90.0}, "columns": ["element", "x", "y", "height_Å"], "atoms": [["W", 0.75, 0.8683, -2.275], ["W", 0.25, 0.1317, 2.275], ["P", 0.25, 0.1571, -1.357], ["P", 0.25, 0.5902, -1.291], ["P", 0.75, 0.4098, 1.291], ["P", 0.75, 0.8429, 1.357], ["O", 0.75, 0.8717, -3.957], ["O", 0.0141, 0.6758, -2.068], ["O", 0.4859, 0.6758, -2.068], ["O", 0.0114, 0.069, -2.049], ["O", 0.4886, 0.069, -2.049], ["O", 0.25, 0.3733, -1.833], ["O", 0.75, 0.3839, -0.159], ["O", 0.75, 0.8676, -0.115], ["O", 0.25, 0.1324, 0.115], ["O", 0.25, 0.6161, 0.159], ["O", 0.75, 0.6267, 1.833], ["O", 0.5114, 0.931, 2.049], ["O", 0.9886, 0.931, 2.049], ["O", 0.5141, 0.3242, 2.068], ["O", 0.9859, 0.3242, 2.068], ["O", 0.25, 0.1283, 3.957]], "relaxed_in": "r²SCAN+rVV10"}, "bulk_crystal": {"cell": {"a": 15.391, "b": 5.148, "c": 6.901, "beta": 102.55}, "sites": [["W", "4i", 0.0996, 0, 0.2943], ["P", "4i", 0.3365, 0, 0.9531], ["P", "4i", 0.3406, 0, 0.3866], ["O", "4i", 0.0126, 0, 0.7554], ["O", "4i", 0.2424, 0, 0.3611], ["O", "4i", 0.2399, 0, 0.8814], ["O", "4i", 0.3733, 0, 0.1872], ["O", "8j", 0.112, 0.2648, 0.1088], ["O", "8j", 0.1141, 0.2621, 0.5012]], "relaxed_in": "r²SCAN+rVV10", "starting_structure": "a calculated one from the Materials Project"}}, "ground_state": {"method": "r²SCAN+rVV10", "program": "dft", "energy_above_hull_meV_per_atom": 0, "magnetic_order": "none"}, "notes_on_the_results": {"notes": ["Where the edges lie is less sure than the gap, since other valleys may come close.", "In HSE06, by the DFT code, at the same positions and without spin–orbit coupling, the layer's gap is 3.69 eV, direct or nearly so. The crystal's gap in HSE06 is 3.62 eV.", "In the DFT code's r²SCAN+rVV10, the layer's gap is 2.59 eV with spin–orbit coupling and 2.60 eV without."]}, "run_times": {"this_property": ["r²SCAN+rVV10 single point, 5 runs (22 atoms): from 8 s (80 k-points) to 24 s (20 k-points, cell with vacuum) on 16 vCPUs (AMD EPYC), summing to 64 s.", "r²SCAN+rVV10 single point (22 atoms, 12 k-points, cell with vacuum): 61 s on 4 vCPUs (Intel Xeon).", "r²SCAN+rVV10 relaxation in a fixed cell, 4 runs (22 atoms, 20 k-points, cell with vacuum): from 38 s (5 steps) to 2.6 min (8 steps) on 16 vCPUs, summing to 6.2 min.", "r²SCAN+rVV10 single point with band energies, 4 runs (22 atoms, cell with vacuum): from 27 s (20 k-points, bands at 10 k-points) to 37 s (18 k-points, bands at 54 k-points) on 16 vCPUs, summing to 2.1 min.", "HSE06 single point with band energies (22 atoms, 18 k-points, bands at 1 k-point, cell with vacuum): 2.2 min on 32 vCPUs (AMD EPYC).", "HSE06 single point with band energies (22 atoms, 48 k-points, bands at 2 k-points): 98 s on 16 vCPUs (Intel Xeon).", "r²SCAN+rVV10+SOC single point with band energies (22 atoms, 12 k-points, bands at 12 k-points, cell with vacuum): 69 s on 16 vCPUs (AMD EPYC).", "Together these used 4.5 vCPU-hours."]}}